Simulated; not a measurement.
{"formula": "PdPt4Au2", "space_group": "Cmmm", "property": "orbital make-up of the electronic states", "method": {"name": "r²SCAN, with Löwdin's projections of the states", "program": "our DFT code", "known_error": "In our tests on 61 crystals, our DFT code and VASP agreed within 0.05 eV on a centre and 1 point on a share nine times in ten, but another choice of orbitals often changes a share by 10 to 60% of itself, and typically moves a centre by 0.1 eV, or by 0.3 for an early metal's d and 0.7 for a metal's p."}, "notes": ["Our DFT code projects the states on free atoms' orbitals, made orthogonal by Löwdin's method, and our own script averages over energy, so counts and shares are approximate.", "A shell's centre is the mean energy of the middle 80% of its filled states, over all its element's atoms, and its marks are the means around their 10% and 90% points. Its count includes its share of the bonds, so a formally empty shell has one too.", "Energies are from the Fermi level, and states are counted down to −12 eV. A shell may have gaps between its marks, so its centre is a mean and needn't be a level. Weight in a distant band can pull a mark far out, and the centre too.", "Densities of states are of both spins, and are converged to about 5%, except beside narrow peaks and in dips. Those at the Fermi level are averaged over about 0.1 eV, so beside a steep edge they take in its tail.", "The rest of the states lies in shells that aren't named, such as most elements' outer s, or in no orbital, as between the atoms. Most metals' empty p shells aren't projected on, so their neighbours' counts and shares take in part of that weight.", "These states are calculated without spin–orbit coupling, which would split Au 5d and Pt 5d."], "structure": {"cell": {"a": 2.794, "b": 28.907, "c": 2.781}, "sites": [["Pd", "2a", 0, 0, 0], ["Pt", "4i", 0, 0.1347, 0], ["Pt", "4j", 0, 0.4331, 0.5], ["Au", "4j", 0, 0.2922, 0.5]], "relaxed_in": "r²SCAN", "starting_structure": "a calculated one from the Alexandria database"}, "values": {"filled_shells": {"Pd 4d": {"electrons_per_atom": 9.2, "centre_eV": -2.82, "lower_mark_eV": -5.3, "upper_mark_eV": -0.5}, "Pt 5d": {"electrons_per_atom": 9.0, "centre_eV": -3.13, "lower_mark_eV": -5.8, "upper_mark_eV": -0.6}, "Au 5d": {"electrons_per_atom": 9.7, "centre_eV": -4.06, "lower_mark_eV": -6.1, "upper_mark_eV": -1.7}}, "states_at_the_fermi_level_per_eV_per_atom": 1.15, "mean_states_per_eV_per_atom_in_ranges_from_the_fermi_level": {"−1.5 to 0 eV": 1.27, "−0.3 to 0 eV": 1.27, "0 to 0.3 eV": 0.95, "0 to 1.5 eV": 0.45}, "shares_at_the_fermi_level_percent": {"Pt 5d": 71, "Pd 4d": 18, "Au 5d": 3, "the rest": 7}, "states_at_the_fermi_level_per_eV_per_atom_of_its_element": {"Pd 4d": 1.45, "Pt 5d": 1.44, "Au 5d": 0.13}}, "ground_state": {"method": "r²SCAN", "program": "our DFT code", "energy_above_hull_meV_per_atom": 67, "magnetic_order": "none"}, "notes_on_the_results": {"notes": ["Within 1.5 eV of the Fermi level the density of states, per eV and atom and averaged over about 0.1 eV, is highest (1.60) at −0.35 eV. Within 1.5 eV of the Fermi level it is lowest (0.26) at the upper end of that range."]}, "run_times": {"this_property": ["Our DFT code, r²SCAN single point with density of states (7 atoms, 13×13×13 k-mesh, 24×24×24 k-mesh for the density of states): 1.7 min on 16 vCPUs (AMD EPYC)."]}}